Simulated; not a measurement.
{"kind": "a ferroelectric domain wall's energy and its barrier to moving", "material": "GaP", "phase": "wurtzite (P6₃mc), whose non-polar parent has flat hexagonal layers. That phase is assumed, and needn't be the stable one, nor switch in practice", "condition": "on its own relaxed lattice", "wall": "180° wall on (10-10), the zigzag inversion boundary IDB*", "method": "Plane-wave PAW DFT at 0 K, with no applied field and no zero-point energy, in our DFT code, whose builds are named with the runs below. The main method is r²SCAN+rVV10, on whose forces the structures were relaxed. The periodic cell has 36 sites and two walls, and is 30 Å long. Its first two vectors are the single domain's, and its third was free. The two domains were joined at a plane and relaxed, from 3 starts. The learned potential PET-MAD then relaxed 15 shaken or shifted copies of one wall, and found no other low form that passed our tests. The step is a climbing elastic band of 7 images, on which one wall moves by 3.32 Å to its next like place, everywhere at once. PET-MAD relaxed 4 starting paths, and DFT 1 of them, with steps that the potential proposed. All that was done again in r²SCAN and PBEsol, each from its own relaxed crystal. The values in LDA and HSE06 are single points on the main method's structures, stretched to each one's own lattice, which tend to agree better than separate relaxations would. Our DFT code's energies are on a 3×5×1 k-mesh through Γ, where the relaxations had it shifted, at a cutoff of 360 eV (300 in HSE06). Its search for lower electronic states was on for each of those points, which were closed shells, without spin. A real wall moves far more easily, by small nuclei and with the help of heat.", "numerical_checks": "In a few early wurtzites and PbTiO₃, VASP's wall energies and barriers on the same structures lay within 3% of these. In 19 walls a search three times as wide changed no energy by over 0.1%, and lowered no barrier by over 3.4 mJ/m² (7%). In short cells of 17 wurtzites and PbTiO₃ the RPA's wall energies lay 3 to 14% over r²SCAN's, and its barriers within 9%. In AgI, CuI and CuBr its energies were 25 to 290% higher, and its barriers up to 41%. In nine fluorites its energies lay within 3%, but for the Pbca wall's, which were about 10 mJ/m² (35 to 71%) lower, and its barriers were up to 54% higher. In longer cells GaN's values moved by under 1%, and the energy and barrier of PbTiO₃'s 90° wall by 1.5 and 11%.", "series": ["Domain walls in GaP, on its own relaxed lattice, changing the wall", "The 180° wall on (10-10), the zigzag inversion boundary IDB*, in bulk GaP that is strained across its polar axis, changing the biaxial strain", "The 180° wall on (10-10), the zigzag inversion boundary IDB*, in crystals of the wurtzite family on their own lattices, changing the crystal"], "lab_check": "No measured barrier or binding energy was found, nor any directly measured wall energy, so those are unchecked. The main method met five of six marks on walls' structure and gap, which were set beforehand. At GaN's (10-10) wall one domain's Ga layers lie 7.5 pm along c from the other's N layers, against a measured 8 ± 1 (7% less), and the wall expands by 4.7 pm, against 0 ± 4, which is the miss (1.7% of the planes' spacing; Labat et al., doi:10.1021/acsnano.5b03857). That plane is lower than (11-20), as is seen. The gap there is unchanged within 0.4%, where luminescence suggests a fall of 0.55% (arXiv:1607.04036). That met its mark only barely, so small changes of a gap shouldn't be trusted. In GaN with 31% Sc, the steps between facing columns are 2% larger for the metals, and 15% smaller for N, than those imaged in a film that its authors modelled at that share (arXiv:2312.08645).", "doubts": ["Some of these results are doubtful; see the notes after them."], "wall_energy_mJ_per_m2": {"r²SCAN+rVV10": 265.2, "r²SCAN": 247.7, "PBEsol": 235.3, "LDA": 255.9, "HSE06": 236.8}, "barrier_to_one_step_mJ_per_m2": {"r²SCAN+rVV10": 528.1, "r²SCAN": 526.1, "PBEsol": 501.2, "LDA": 524.1, "HSE06": 523.0}, "agreement": "The methods agree on the sign of the wall's energy, and span 11% of the largest value. The methods agree on the sign of the barrier, and span 5% of the largest value.", "frame": "The wall lies in the xy plane, with the domain A above it and B below, and a step moves it upwards, so that B grows. From the non-polar parent, A's cations are shifted against its anions towards +x, and B's towards −x, and at a 90° wall both towards +z as well. A row is a line of atoms along x.", "in_r²SCAN+rVV10": {"single_domain": {"lattice_Å": {"a": 3.831, "c": 6.322}, "change_of_polarisation_as_the_wall_passes_by_Berry_phases_µC_per_cm2": 189.3}, "expansion_across_the_wall_pm": 7, "offset_of_A's_cation_lattice_from_B's_along_x_and_y_pm": [97, 0], "rows_across_the_wall": {"columns": "element, height above the wall (Å), shift along x (Å) from the middle of its three anions in the basal plane and the two along c", "rows": ["Ga -5.5 -0.797", "Ga -4.4 -0.804", "Ga -2.2 -0.803", "Ga -1.1 -0.683", "Ga 1.1 0.683", "Ga 2.2 0.803", "Ga 4.4 0.804", "Ga 5.5 0.797", "Ga 7.7 0.799"]}, "bonds_and_charges": {"about": "An ion's neighbours are the counter-ions within 1.27 times the mean of its three shortest bonds.", "in_a_domain": {"Ga": {"ions_by_number_of_neighbours": {"4": 2}, "shortest_mean_longest_bond_Å": [2.352, 2.355, 2.363], "least_and_most_Bader_charge": [0.93, 0.93]}, "P": {"least_and_most_Bader_charge": [-0.93, -0.93]}}, "within_2.9_Å_of_the_wall": {"Ga": {"ions_by_number_of_neighbours": {"4": 4}, "shortest_mean_longest_bond_Å": [2.336, 2.349, 2.375], "least_and_most_Bader_charge": [0.93, 0.94]}, "P": {"least_and_most_Bader_charge": [-0.94, -0.93]}}, "the_same_at_the_top_of_the_step": {"Ga": {"ions_by_number_of_neighbours": {"3": 1, "4": 2}, "shortest_mean_longest_bond_Å": [2.303, 2.332, 2.393], "least_and_most_Bader_charge": [0.93, 0.96]}, "P": {"least_and_most_Bader_charge": [-1.03, -0.91]}}}, "step": {"wall's_area_in_the_cell_Å2": 24.2, "images'_energies_meV": [0, 89, 559, 794, 522, 794, 550, 86, 0], "share_of_the_step's_dipole_by_formal_charges": [0.0, 0.04, 0.16, 0.29, 0.5, 0.71, 0.84, 0.96, 1.0], "furthest_move": "Ga, by 0.97 Å", "order": "The cell's 2 moving rows go one after another.", "field_that_would_tilt_every_image_below_the_start_to_first_order_MV_per_cm": 36.0}}, "in_r²SCAN": {"lattice_Å": {"a": 3.843, "c": 6.338}, "change_of_polarisation_as_the_wall_passes_by_Berry_phases_µC_per_cm2": 188.0}, "in_PBEsol": {"lattice_Å": {"a": 3.833, "c": 6.319}, "change_of_polarisation_as_the_wall_passes_by_Berry_phases_µC_per_cm2": 189.0}, "beyond_DFT": {"about": "Single points in a shorter cell, of 20 atoms, on the main method's structures and lattice. The RPA is on r²SCAN's orbitals, at 570 eV with a screening cutoff of 400 eV, and its convergence wasn't tested. Our DFT code warned of large_rpa_mesh_correction.", "wall_energy_and_barrier_mJ_per_m2": {"RPA": [269, 522], "r²SCAN": [253, 533]}}, "band_edges": {"about": "On the k-mesh, with the potentials lined up in the middles of the domains.", "r²SCAN+rVV10": {"gap_of_a_single_domain_eV": 1.733, "gap_of_the_cell_with_walls_eV": 1.731, "shifts_of_its_valence_and_conduction_edges_eV": [-0.03, -0.03]}, "HSE06": {"gap_of_a_single_domain_eV": 2.132, "gap_of_the_cell_with_walls_eV": 2.136, "shifts_of_its_valence_and_conduction_edges_eV": [-0.02, -0.02]}}, "structure_in_r²SCAN+rVV10": {"about": "The atoms within 5.5 Å of the plane where the domains were joined, in Å.", "cell": [[6.322, 0.0, 0.0], [0.0, 3.831, 0.0], [0.0, 1.917, 30.024]], "atoms": ["Ga 2.744 0.000 -4.469", "P 0.383 0.000 -4.442", "Ga -0.418 0.000 -2.225", "P 3.559 0.000 -2.262", "Ga 2.740 1.916 -1.205", "P 0.372 1.916 -1.147", "Ga 0.565 1.916 1.220", "P 2.933 1.916 1.162", "Ga 3.723 3.832 2.241", "P -0.254 3.832 2.276", "Ga 0.561 3.832 4.483", "P 2.922 3.832 4.459"]}, "notes_on_the_results": {"doubts": ["In PBEsol: On the shifted k-mesh the wall's energy differs by +8 mJ/m² (3%)."]}, "run_times": ["r²SCAN+rVV10 relaxation of the unit cell in our DFT code, with starts or steps proposed by the learned potential PET-MAD, and its Berry phases (4 atoms): 29 s on 8 vCPUs (AMD EPYC).", "r²SCAN+rVV10 relaxations and elastic bands of a clean wall in our DFT code, with starts or steps proposed by the learned potential PET-MAD, 2 runs (20 to 36 atoms): 140 to 388 s each on 16 vCPUs (Intel Xeon 6975P-C).", "r²SCAN+rVV10 single points in our DFT code, with a search for lower electronic states (36 atoms): 20 s on 16 vCPUs (AMD EPYC).", "LDA relaxation of the unit cell in our DFT code, with starts or steps proposed by the learned potential PET-MAD, and its Berry phases (4 atoms): 89 s on 8 vCPUs (Intel Xeon).", "LDA single points in our DFT code, with a search for lower electronic states (36 atoms): 35 s on 16 vCPUs (AMD EPYC 9755).", "HSE06 relaxation of the unit cell in our DFT code, with starts or steps proposed by the learned potential PET-MAD (4 atoms): 53 s on 8 vCPUs (Intel Xeon).", "HSE06 single points in our DFT code, with a search for lower electronic states (36 atoms): 16 s on one H100.", "r²SCAN relaxation of the unit cell in our DFT code, with starts or steps proposed by the learned potential PET-MAD, and its Berry phases (4 atoms): 24 s on 8 vCPUs (AMD EPYC).", "r²SCAN relaxations and elastic bands of a clean wall in our DFT code, with starts or steps proposed by the learned potential PET-MAD (36 atoms): 145 s on 16 vCPUs (AMD EPYC 9R45).", "r²SCAN single points in our DFT code, with a search for lower electronic states (36 atoms): 16 s on 16 vCPUs (AMD EPYC 9R45).", "PBEsol relaxation of the unit cell in our DFT code, with starts or steps proposed by the learned potential PET-MAD, and its Berry phases (4 atoms): 27 s on 8 vCPUs (AMD EPYC).", "PBEsol relaxations and elastic bands of a clean wall in our DFT code, with starts or steps proposed by the learned potential PET-MAD (36 atoms): 177 s on 16 vCPUs (AMD EPYC 9R45).", "PBEsol single points in our DFT code, with a search for lower electronic states (36 atoms): 28 s on 16 vCPUs (Intel Xeon).", "single point with r²SCAN, then the RPA, in our DFT code, 3 runs (20 atoms): 459 to 681 s each on 60 vCPUs (AMD EPYC, Intel Xeon)."]}